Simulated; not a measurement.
{"series": "Loss of NEt2 from MO2(NEt2)2 as a radical, in the gas", "what_changes": "the central atom, M", "about": "These values are gathered from the members' own records, and the series may have further members that aren't given here. A pair of members is compared in the methods that have both. The methods disagree on it if two put it in opposite orders, each by more than any stated margin, and it's otherwise too close to tell if one is within that margin. Signs are counted likewise. A percentage is null where the mean size is within the margin. Agreement between methods doesn't show that they're right.", "quantities": [{"quantity": "the reaction's enthalpy at 298 K, in kJ/mol", "methods_and_checks": ["Single points, in Gaussian bases, on PBE0-D3(BJ) structures, with shared vibrational and spin–orbit terms. CCSD(T) is in a triple-zeta basis, with MP2's correction to quadruple zeta. A member may never have been made. The check that follows covers only the members that are marked as within it. On 30 measured transition metals' bond enthalpies (nearly all to F, Cl or methyl, and none of them to Zr or Hf), ωB97M-V is off by a mean of 18 kJ/mol (4.8%), and passes the marks that were set beforehand."], "members": [{"member": "CrO2(NEt2)2", "note": "ωB97M-V's reaction energy is 47 kJ/mol below CCSD(T)'s 268 (both electronic), so the main value is unsure. Its own record has more doubts.", "ωB97M-V": 208.0, "PBE0-D3(BJ)": 216.4, "r²SCAN-D4": 247.2, "ωB97M(2)": 289.4, "CCSD(T)": 254.6}, {"member": "MoO2(NEt2)2", "ωB97M-V": 316.2, "PBE0-D3(BJ)": 318.8, "r²SCAN-D4": 315.6, "ωB97M(2)": 333.1, "CCSD(T)": 331.3}, {"member": "WO2(NEt2)2", "ωB97M-V": 360.6, "PBE0-D3(BJ)": 358.8, "r²SCAN-D4": 350.4, "ωB97M(2)": 375.6, "CCSD(T)": 371.6}], "agreement": {"margin": 4.0, "all methods": {"on_each_member's_sign": {"agree": 3, "disagree": 0}, "on_each_pair's_order": {"agree": 3, "disagree": 0}}, "PBE0-D3(BJ) against ωB97M-V": {"on_each_member's_sign": {"agree": 3, "disagree": 0}, "on_each_pair's_order": {"agree": 3, "disagree": 0}, "mean_difference": 3.07, "mean_absolute_difference_as_percent_of_the_mean_size": 1.4, "mean_absolute_difference_in_changes_between_members_as_percent_of_their_mean_size": 6.7}, "r²SCAN-D4 against ωB97M-V": {"on_each_member's_sign": {"agree": 3, "disagree": 0}, "on_each_pair's_order": {"agree": 3, "disagree": 0}, "mean_difference": 9.47, "mean_absolute_difference_as_percent_of_the_mean_size": 5.7, "mean_absolute_difference_in_changes_between_members_as_percent_of_their_mean_size": 32.4}, "ωB97M(2) against ωB97M-V": {"on_each_member's_sign": {"agree": 3, "disagree": 0}, "on_each_pair's_order": {"agree": 3, "disagree": 0}, "mean_difference": 37.8, "mean_absolute_difference_as_percent_of_the_mean_size": 12.8, "mean_absolute_difference_in_changes_between_members_as_percent_of_their_mean_size": 43.5}, "CCSD(T) against ωB97M-V": {"on_each_member's_sign": {"agree": 3, "disagree": 0}, "on_each_pair's_order": {"agree": 3, "disagree": 0}, "mean_difference": 24.2, "mean_absolute_difference_as_percent_of_the_mean_size": 8.2, "mean_absolute_difference_in_changes_between_members_as_percent_of_their_mean_size": 23.3}}}, {"quantity": "the length of the bond that breaks, in Å", "methods_and_checks": ["Relaxed in PBE0-D3(BJ), in the DFT code. On 33 measured gas-phase bond lengths, PBE0-D3(BJ) is off by a mean of 0.009 Å (0.5%), and passes the marks that were set beforehand."], "members": [{"member": "CrO2(NEt2)2", "PBE0-D3(BJ)": 1.798}, {"member": "MoO2(NEt2)2", "PBE0-D3(BJ)": 1.93}, {"member": "WO2(NEt2)2", "PBE0-D3(BJ)": 1.934}]}]}